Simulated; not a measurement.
{"formula": "NaLi3Zn4F12", "space_group": "Im-3", "property": "effective masses", "method": {"name": "r²SCAN without spin–orbit coupling or phonons, as the bare bands' conductivity masses, averaged over each edge's carriers at 300 K", "program": "The DFT code and BoltzTraP2 26.3.1", "known_error": "In our tests against HSE06 with spin–orbit coupling, r²SCAN's mean masses were 8% off for the electrons of 12 semiconductors and 13% off for the holes of nine, which were mostly too light."}, "notes": ["The distance to the next band is the least at one k-point, among the states within 0.1 eV of the edge.", "The remaining notes are on the crystal's structure and ground state.", "The gap of a halide in r²SCAN is typically 25 to 35% too narrow, by our tests."], "structure": {"cell": {"a": 7.551}, "sites": [["Na", "2a", 0, 0, 0], ["Li", "6b", 0, 0.5, 0.5], ["Zn", "8c", 0.25, 0.25, 0.25], ["F", "24g", 0, 0.1756, 0.3095]], "relaxed_in": "r²SCAN", "starting_structure": "a calculated one from the Alexandria database"}, "values": {"electron_mass_mₑ": 0.55, "electron_density_of_states_mass_mₑ": 0.54, "effective_density_of_conduction_states_at_300_K_per_cm3": 1e+19, "conduction_bottom_at": "Γ", "distance_to_the_next_conduction_band_eV": 4.44, "hole_mass_mₑ": 2.2, "hole_density_of_states_mass_mₑ": 6.6, "effective_density_of_valence_states_at_300_K_per_cm3": 4.2e+20, "valence_top_at": "H", "distance_to_the_next_valence_band_eV": 0.0}, "ground_state": {"method": "r²SCAN", "program": "dft", "energy_above_hull_meV_per_atom": 34, "magnetic_order": "none"}, "notes_on_the_results": {"notes": ["Two bands meet at the valence top, to within 5 meV."]}, "run_times": {"this_property": ["r²SCAN single point with band energies, 2 runs (20 atoms, 4×4×4 k-mesh): 13 s (bands at 23 k-points) and 13 s (bands at 11 k-points) on 4 vCPUs (Intel Xeon).", "r²SCAN single point with band energies, 4 runs (20 atoms, 4×4×4 k-mesh): from 14 s (bands at 247 k-points) to 40 s (bands at 320 k-points) on 16 vCPUs (Intel Xeon), summing to 91 s.", "BoltzTraP2, band interpolation and Boltzmann transport (20 atoms, 4 bands, 372 irreducible k-points): 9 s on 4 vCPUs (AMD EPYC).", "Together these used 27 vCPU-minutes."]}}